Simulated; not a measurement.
{"material": "amorphous Si₇₂Y₂₈ oxynitride with 60% N", "family": "silicate glasses and oxynitrides", "design": {"base": "Si", "second": "Y", "second_percent": 28, "third": null, "third_percent": 0, "fourth": null, "fourth_percent": 0, "nitrogen": 60}, "nominal_atomic_percent": {"N": 35.32, "O": 23.54, "Si": 29.62, "Y": 11.52}, "method": "One cell of this glass, which learned potentials quenched from the melt and DFT then relaxed. One cell's values scatter about the glass's. Springs kept the hot anions from pairing. So fast a quench leaves more disorder than a real glass has, and the composition may really crystallise or unmix. VASP then calculated the cells in r²SCAN+rVV10 at one k-point, without spin. A cell counts as relaxed if no force is over 0.15 eV/Å. A learned potential proposes how the ions follow a strain or a field, and directions in which it slides are pinned. That can leave one cell's modulus a fifth too high. The moduli are Voigt's averages, an upper bound. Neighbours are counted within 1.32 times the cation's usual distance to its three nearest anions, and their means are over the cations. The mean bond length averages each kind of bond's median. The formation energy is from the elements' crystals and molecules, whose runs had their own cutoff and k-meshes, with no correction. The electrons' responses are plain r²SCAN's. The spectrum is of independent electrons on a finer mesh, with the empty bands raised by HSE06's shift. Tauc's line is fitted where α is 30,000 to 200,000 per cm, and no gap is given where it ends well below the cells' lowest transitions. The index is at 633 nm, from ε∞ in a finite field, with that spectrum's dispersion.", "check_against_measurements": {"summary": "Against measurements on dense films and bulk glasses of oxides and oxynitrides, this method's mean error, and its root-mean-square error in a change, were: density 1% low and 5% (45 cases); Young's modulus 18% low and 21% (29 cases); index 1% high and 3% (34 cases); dielectric constant κ 3% low and 37% (76 cases); Tauc gap 13% low and 23% (31 cases, and 1 with no value). Over amorphous materials of all sorts, they were 1% high and 2% for 50 bond lengths, and 1% high and 13% for 53 coordination numbers. No formation energy or thermal conductivity was compared.", "properties": {"density": {"bar": "met", "least_change_taken_as_resolved": "12%"}, "Young's modulus": {"bar": "missed, with an error in a change of 21% (23% among films), against a bar of 11% and 64% for predicting no change", "least_change_taken_as_resolved": "26%"}, "refractive index": {"bar": "missed, with an error in a change of 4.1% among films, against a bar of 3.5% and 19% for predicting no change", "least_change_taken_as_resolved": "7%"}, "dielectric constant κ": {"bar": "missed, with an error in a change of 37% (45% among films), against a bar of 15% and 90% for predicting no change", "least_change_taken_as_resolved": "57%"}, "Tauc gap": {"bar": "missed, with an error in a change of 23%, against a bar of 9% and 39% for predicting no change", "least_change_taken_as_resolved": "26%"}, "mean bond length": {"bar": "missed, with an error in a change of 2.7% among films, against a bar of 2% and 22% for predicting no change", "least_change_taken_as_resolved": "4%"}, "mean coordination number": {"bar": "missed, with an error in a change of 13% (15% among films), against a bar of 10% and 69% for predicting no change", "least_change_taken_as_resolved": "17%"}}}, "atoms_in_the_cell": {"N": 36, "O": 24, "Si": 30, "Y": 12}, "density_g_per_cm3": 3.572, "youngs_modulus_gpa": 136.187, "mean_coordination": 4.548, "mean_bond_length_angstrom": 1.96, "formation_energy_ev_per_atom": -2.048, "static_dielectric_constant": 11.329, "refractive_index": 1.953, "tauc_gap_ev": 4.583, "bulk_modulus_gpa": 104.151, "shear_modulus_gpa": 53.112, "electronic_dielectric_constant": 3.7, "hse06_gap_between_levels_at_gamma_ev": 3.842, "failures": [], "structure_from_the_learned_potential": {"cubic_cell_side_angstrom": 10.914, "positions_angstrom": {"N": [[5.156, 7.779, 3.642], [5.566, 6.019, 5.836], [8.875, 10.48, 6.393], [5.765, 10.849, 3.115], [1.652, 8.968, 0.043], [3.768, 9.244, 1.784], [4.704, 3.428, 5.274], [2.781, 7.139, 5.32], [4.498, 8.424, 6.561], [7.324, 2.515, 10.531], [3.149, 1.024, 6.744], [3.76, 2.435, 2.881], [9.117, 9.027, 8.739], [0.87, 4.411, 8.475], [3.816, 10.641, 8.809], [8.334, 0.826, 8.985], [9.321, 3.717, 9.141], [4.969, 8.34, 10.16], [8.186, 1.194, 4.297], [8.518, 5.884, 5.886], [1.787, 9.304, 6.978], [6.677, 8.785, 1.618], [6.019, 0.137, 10.494], [9.841, 8.431, 0.879], [9.641, 5.862, 3.663], [0.433, 5.684, 5.874], [10.017, 8.202, 5.103], [7.219, 8.243, 6.04], [3.049, 4.935, 6.812], [6.655, 9.495, 8.307], [7.244, 6.504, 8.193], [5.767, 1.708, 8.088], [10.333, 6.537, 9.651], [5.399, 6.42, 1.055], [7.685, 7.622, 10.466], [0.968, 9.71, 2.417]], "O": [[8.326, 0.229, 1.925], [10.695, 0.298, 4.522], [8.145, 9.51, 3.922], [5.426, 4.396, 7.963], [10.103, 1.526, 10.857], [3.17, 5.157, 9.693], [9.934, 2.129, 6.294], [1.03, 2.587, 2.378], [0.241, 4.16, 0.099], [1.122, 0.27, 8.665], [4.499, 5.128, 3.112], [6.747, 2.805, 2.664], [3.283, 2.514, 9.06], [5.958, 10.651, 5.913], [2.395, 0.729, 1.095], [9.034, 5.887, 1.097], [9.439, 2.985, 2.644], [2.259, 7.057, 8.187], [2.589, 3.138, 0.429], [8.0, 3.747, 4.706], [7.066, 5.927, 3.291], [2.33, 4.529, 4.203], [1.118, 6.867, 1.703], [5.07, 3.633, 10.84]], "Si": [[4.173, 1.344, 8.112], [2.068, 5.527, 5.489], [8.181, 5.278, 4.303], [7.069, 6.584, 6.541], [5.965, 9.293, 6.691], [2.857, 8.0, 6.874], [8.087, 2.684, 3.478], [5.52, 6.3, 2.729], [10.074, 6.516, 5.197], [3.646, 3.652, 10.193], [2.406, 10.735, 7.72], [6.144, 7.763, 0.353], [8.359, 10.371, 8.008], [6.674, 1.336, 9.406], [9.448, 0.884, 5.446], [9.296, 7.023, 10.894], [2.353, 9.985, 1.337], [8.591, 9.063, 5.463], [2.282, 5.331, 8.258], [8.894, 2.237, 9.953], [5.163, 9.895, 9.545], [7.682, 7.99, 8.788], [4.756, 4.589, 6.52], [5.273, 9.264, 2.568], [0.582, 8.375, 1.317], [7.45, 10.89, 3.317], [4.579, 7.316, 5.188], [10.598, 4.85, 9.663], [2.488, 2.23, 1.832], [3.859, 3.843, 3.877]], "Y": [[9.957, 4.106, 6.928], [3.306, 7.282, 0.366], [6.746, 4.611, 9.601], [10.447, 0.994, 2.305], [5.648, 1.802, 1.267], [4.714, 1.21, 5.029], [1.019, 2.23, 9.702], [0.469, 8.645, 8.969], [8.138, 10.018, 0.089], [10.899, 4.737, 2.131], [8.547, 7.654, 2.63], [0.975, 9.39, 4.695]]}}, "structure_relaxed_by_dft": {"cubic_cell_side_angstrom": 10.915, "positions_angstrom": {"N": [[5.15, 7.779, 3.633], [5.579, 6.017, 5.841], [8.881, 10.472, 6.391], [5.767, 10.863, 3.118], [1.659, 8.972, 0.057], [3.778, 9.29, 1.787], [4.717, 3.441, 5.284], [2.801, 7.122, 5.329], [4.51, 8.417, 6.566], [7.316, 2.524, 10.514], [3.16, 0.998, 6.723], [3.771, 2.438, 2.872], [9.124, 9.02, 8.727], [0.872, 4.419, 8.47], [3.809, 10.633, 8.809], [8.326, 0.827, 8.978], [9.344, 3.703, 9.133], [4.975, 8.339, 10.161], [8.116, 1.208, 4.342], [8.531, 5.893, 5.89], [1.788, 9.287, 6.979], [6.678, 8.796, 1.62], [6.007, 0.147, 10.482], [9.847, 8.434, 0.871], [9.643, 5.874, 3.662], [0.447, 5.686, 5.88], [10.01, 8.202, 5.084], [7.22, 8.232, 6.049], [3.057, 4.925, 6.82], [6.662, 9.485, 8.32], [7.241, 6.498, 8.2], [5.762, 1.697, 8.056], [10.335, 6.538, 9.652], [5.406, 6.415, 1.043], [7.688, 7.632, 10.466], [0.97, 9.678, 2.438]], "O": [[8.339, 0.239, 1.944], [10.647, 0.309, 4.49], [8.132, 9.515, 3.93], [5.448, 4.386, 7.982], [10.091, 1.511, 10.855], [3.173, 5.15, 9.692], [9.922, 2.124, 6.301], [1.032, 2.636, 2.398], [0.233, 4.153, 0.095], [1.117, 0.254, 8.663], [4.511, 5.124, 3.118], [6.749, 2.823, 2.656], [3.279, 2.509, 9.049], [5.982, 10.635, 5.917], [2.29, 0.741, 1.118], [9.014, 5.885, 1.089], [9.447, 2.951, 2.672], [2.276, 7.055, 8.204], [2.587, 3.126, 0.417], [8.005, 3.76, 4.71], [7.069, 5.945, 3.29], [2.346, 4.528, 4.203], [1.116, 6.843, 1.677], [5.066, 3.631, 10.849]], "Si": [[4.168, 1.336, 8.1], [2.078, 5.517, 5.494], [8.184, 5.292, 4.304], [7.077, 6.575, 6.546], [5.975, 9.281, 6.705], [2.87, 7.989, 6.872], [8.079, 2.682, 3.493], [5.518, 6.301, 2.723], [10.087, 6.512, 5.198], [3.648, 3.644, 10.187], [2.407, 10.723, 7.71], [6.151, 7.768, 0.354], [8.366, 10.368, 8.009], [6.661, 1.344, 9.386], [9.415, 0.888, 5.444], [9.297, 7.026, 10.893], [2.343, 9.988, 1.352], [8.585, 9.058, 5.468], [2.285, 5.328, 8.257], [8.885, 2.238, 9.94], [5.161, 9.894, 9.545], [7.692, 7.987, 8.787], [4.768, 4.594, 6.535], [5.275, 9.278, 2.573], [0.584, 8.366, 1.321], [7.449, 10.901, 3.332], [4.591, 7.308, 5.187], [10.604, 4.853, 9.658], [2.48, 2.25, 1.837], [3.869, 3.839, 3.883]], "Y": [[9.927, 4.095, 6.924], [3.299, 7.284, 0.338], [6.733, 4.662, 9.649], [10.496, 1.0, 2.25], [5.658, 1.798, 1.267], [4.805, 1.237, 5.048], [1.007, 2.222, 9.686], [0.473, 8.66, 8.972], [8.142, 10.041, 0.104], [10.887, 4.731, 2.129], [8.564, 7.668, 2.642], [0.937, 9.428, 4.715]]}}, "run_times": ["melt and quench on the learned potential PET-MAD-S 1.6 (with VASP's single points, to correct its pressure), 6 runs (97 to 102 atoms): 3,203 to 11,152 s each on 4 vCPUs (AMD EPYC, Intel Xeon).", "r²SCAN+rVV10 relaxation in VASP, 6 runs (97 to 102 atoms): 232 to 563 s each on 16 vCPUs (AMD EPYC).", "r²SCAN response to a field in VASP, 4 runs (100 to 102 atoms): 969 to 1,523 s each on 16 vCPUs (AMD EPYC, Intel Xeon).", "r²SCAN+rVV10 force constants in VASP, 4 runs (100 to 102 atoms): 413 to 600 s each on 16 vCPUs (AMD EPYC, Intel Xeon).", "r²SCAN+rVV10 elastic constants in VASP, 6 runs (97 to 102 atoms): 620 to 1,232 s each on 16 vCPUs (AMD EPYC, Intel Xeon).", "HSE06 levels in VASP, 4 runs (100 to 102 atoms): 132 to 202 s each on 16 vCPUs (AMD EPYC, Intel Xeon).", "r²SCAN optical spectrum in VASP, 4 runs (100 to 102 atoms): 484 to 767 s each on 16 vCPUs (AMD EPYC, Intel Xeon)."]}